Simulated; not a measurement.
{"formula": "KPuTeS", "space_group": "R3m", "property": "effective masses", "method": {"name": "r²SCAN+rVV10 without spin–orbit coupling or phonons, as the bare bands' conductivity masses, averaged over each edge's carriers at 300 K", "program": "The DFT code and BoltzTraP2 26.3.1", "known_error": "Our tests don't cover masses that fail their checks, or that are from a gap under 0.1 eV."}, "notes": ["Values are capped at 50 mₑ. A heavier mass is only rough, and the interpolation's noise can make it far too light.", "In reality an actinide's 5f bands are much changed by spin–orbit coupling and by correlation, which are left out, so the figures for any edge that is made of them are only a rough guide.", "The remaining notes are on the crystal's structure and ground state.", "A partly filled 5f shell has several states in r²SCAN, and a calculation can end in one that is up to 0.1 eV per atom above the lowest, with another gap and another ranking of the magnetic orders. In our tests, r²SCAN's volumes for metals with moments on plutonium ran from 6% too small to 10% too large.", "The ground state's moments on plutonium are the spins alone, without the orbital moments that spin–orbit coupling brings. The real moments on plutonium, and their order, may be quite different, and in many such metals they vanish.", "r²SCAN puts the filled 5f levels of plutonium too high and the empty ones too low, so the real gap may be much wider than r²SCAN's.", "r²SCAN+rVV10 can choose the wrong magnetic order, or give one to a crystal that really has none."], "caution": "Some of these results are doubtful; see the notes after them.", "values": {"electron_mass_mₑ": null, "hole_mass_mₑ": null}, "structure": {"cell": {"a": 4.342, "c": 23.02}, "sites": [["K", "3a", 0, 0, 0], ["Pu", "3a", 0, 0, 0.4836], ["Te", "3a", 0, 0, 0.2312], ["S", "3a", 0, 0, 0.7579]], "relaxed_in": "r²SCAN+rVV10", "starting_structure": "a calculated one from the Alexandria database"}, "ground_state": {"method": "r²SCAN+rVV10", "program": "dft", "energy_above_hull_meV_per_atom": 30, "magnetic_order": "ferromagnetic", "kind_of_order_is_decided_in_this_method": false}, "notes_on_the_results": {"notes": ["Carrier masses, by BoltzTraP2 on the DFT code's bands in r²SCAN+rVV10 without spin–orbit coupling, whose gap is 0.08 eV. They are averaged over the carriers in all of a band edge's valleys at 300 K, with one relaxation time, and over magnetic domains. Below, k is in the reciprocal axes of the conventional cell. The figures in these notes are only a guide, and aren't given as values.", "Electrons, whose edge lies at the zone-boundary point k = (0.5, 0, 0.5): 8.39 mₑ in the ab plane and 130 along c, with a harmonic mean of 12.2. Their density-of-states mass, that of one band with both spins which would hold as many carriers as all their valleys do, is 15.0 mₑ. At the edge's own wavevector, the next band of its spin lies 0.25 eV higher. Among the states within 0.1 eV of the edge, that vertical distance falls to about 0.05 eV. The other spin's edge lies about 1.13 eV higher.", "Holes, whose edge lies at Γ: 0.28 mₑ in the ab plane and 3.32 along c, with a harmonic mean of 0.40. Their density-of-states mass, that of one band with both spins which would hold as many carriers as all their valleys do, is 0.38 mₑ. At the edge's own wavevector, the next band of its spin lies 0.85 eV lower. Among the states within 0.1 eV of the edge, that vertical distance falls to about 0.75 eV. The other spin's edge lies about 1.17 eV lower.", "With a gap under 0.1 eV the masses are unsure, since a slight error in the levels could close it, or change a light mass greatly.", "The remaining notes are on the crystal's structure and ground state.", "The magnetic order is undecided, since the lowest states are too close to rank with confidence.", "A distortion to a lower symmetry strains the crystal by up to 0.9%, which is averaged out in the structure that is given."]}, "run_times": {"this_property": ["r²SCAN+rVV10 single point with band energies, 5 runs (4 atoms, 1,800 k-points, spin-polarised): from 2.5 min (bands at 320 k-points) to 3.7 min (bands at 303 k-points) on 16 vCPUs (Intel Xeon), summing to 15 min.", "BoltzTraP2, band interpolation and Boltzmann transport (4 atoms, 3 bands, 662 irreducible k-points): 10 s on 4 vCPUs (Intel Xeon).", "Together these used 3.9 vCPU-hours."]}}